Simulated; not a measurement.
{"formula": "C8H5NO4", "space_group": "Pna2_1", "property": "Bader charges", "method": {"name": "r²SCAN+rVV10, with Bader's analysis of the density", "program": "our DFT code", "known_error": "In our tests on over 100 crystals, our DFT code's and VASP's mean charges of an element differed by 0.01 e in the median, and by about 0.3 e at most, in perchlorates, where our DFT code's match a calculation with all the electrons."}, "notes": ["Sites are numbered by element in the order of the structure's list, and are given only where an element's atoms differ by 0.05 e or more.", "A Bader charge is not an oxidation state: in a salt it's usually smaller, and in an alloy it also counts how the atoms share the space.", "Our own script averages the atoms' charges, and gives any maximum of the density on a bond between two like atoms of a non-metal or metalloid to those atoms.", "The remaining notes are on the crystal's structure and ground state.", "In a crystal of molecules, the gap in r²SCAN+rVV10 was typically 35 to 45% narrower than by G₀W₀ in our tests."], "structure": {"cell": {"a": 9.132, "b": 13.096, "c": 5.939}, "sites": [["C", "4a", 0.0587, 0.1824, 0], ["C", "4a", 0.0528, 0.2823, 0.0779], ["C", "4a", 0.1165, 0.3138, 0.2801], ["C", "4a", 0.1281, 0.1136, 0.1401], ["C", "4a", 0.1436, 0.0028, 0.114], ["C", "4a", 0.1892, 0.1419, 0.3454], ["C", "4a", 0.187, 0.243, 0.4159], ["C", "4a", 0.2546, 0.5476, 0.9556], ["H", "4a", -0.0077, 0.8397, 0.3429], ["H", "4a", 0.1099, 0.3932, 0.3296], ["H", "4a", 0.1366, 0.5482, 0.9811], ["H", "4a", 0.1919, 0.0307, 0.6161], ["H", "4a", 0.2624, 0.7672, 0.0717], ["O", "4a", 0.0496, 0.5583, 0.5239], ["O", "4a", 0.0744, 0.671, 0.26], ["O", "4a", 0.1055, 0.9479, 0.9611], ["O", "4a", 0.2111, 0.9659, 0.3002], ["N", "4a", 0.0282, 0.6438, 0.4443]], "relaxed_in": "r²SCAN+rVV10", "starting_structure": "a measured one from the Crystallography Open Database"}, "values": {"mean_charges_e": {"C": 0.3, "H": 0.13, "O": -0.84, "N": 0.36}, "charges_of_unlike_sites_e": {"C1": 0.03, "C2": 0.23, "C3": 0.02, "C4": 0.01, "C5": 1.63, "C6": -0.03, "C7": 0.04, "C8": 0.42, "O1": -0.5, "O2": -0.49, "O3": -1.24, "O4": -1.11}, "mean_basin_volumes_Å3": {"C": 9.6, "H": 5.6, "O": 16.1, "N": 7.4}}, "ground_state": {"method": "r²SCAN+rVV10", "program": "our DFT code", "energy_above_hull_meV_per_atom": 405, "magnetic_order": "none"}, "notes_on_the_results": {"notes": ["The remaining notes are on the crystal's structure and ground state.", "Its volume ends 8% smaller than in the measured structure from which it began. The calculation leaves out thermal and zero-point expansion."]}, "run_times": {"this_property": ["Our DFT code, r²SCAN+rVV10 single point with Bader charges (72 atoms, 60 k-points): 74 s on 16 vCPUs (Intel Xeon)."]}}